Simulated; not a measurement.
{"material": "amorphous SiO₂/largely crystalline HfO₂ with an oxide layer of 75% Ce and 25% Ac", "family": "dipole layers between amorphous silica and largely crystalline hafnia", "design": {"dopant": "Ac", "codopant": "Ce", "share": 75}, "added_cations_1e14_per_cm2": {"Ac": 1.81, "Ce": 5.44}, "method": "Learned potentials made this structure. NEP89 quenched the two films, and PET-MAD relaxed them, and then, with every mass set to 25 u, melted the middle of the stack at 5000 K, held it at 3200 K for 4.5 ps, cooled it to 1400 K in 9 ps and then to 100 K, and relaxed it. r²SCAN at 500 eV (PAW, Γ point, dipole correction) then relaxed it for up to 12 steps, towards 0.12 eV/Å. Atoms tagged 0 stayed where the potentials put them, and those tagged 2 moved as one body. The undoped stacks' and crystalline oxides' values were calculated beforehand in the DFT code, with the same PAW files. A threshold shift is the vacuum step of a blank, which is the same stack with a layer of HfO₂, less this stack's.", "check_against_measurements": "This method missed its check: for six elements, differences between mean shifts were 0.32 V off, where 0.25 was allowed and predicting no change gives 0.44. That supports a large change's direction, and not its size. The other quantities are unchecked. No measured shift was compared for Ac. No measured shift was compared for Ce.", "limits": "There is no silicon channel, gate metal or fixed charge, and the layer was put at the interface by hand. The potentials have no explicit long-range electrostatics. PET-MAD's energies favour large dipoles more than r²SCAN's do, so it probably exaggerates differences between layers. The slab's free faces can set its gap. The melt's height is fixed by an assumed volume for each oxide, which the added thickness mostly repeats.", "note": "This is one small glass. Its step scatters from glass to glass by 0.6 to 1.2 V, depending on the layer, so only the mean of many is a prediction. A state's shares are as the DFT code divides it among the atoms, and another division would give other shares.", "zero_of_the_shifts": "The blank only adds HfO₂ to HfO₂, which should shift nothing, yet its vacuum step lies 0.26 ± 0.05 V from that of the stack with no layer, for an unknown cause. So the zero of these shifts is unsure by about that much, and those from the blank were mostly more negative than the measured ones.", "threshold_shift_of_all_cells_V": {"mean": -0.595, "standard_error": 0.069, "cells": 121, "mean_from_the_stack_with_no_layer": -0.328}, "r2SCAN": {"vacuum_step_hafnia_less_silica_eV": -0.653, "slab_gap_eV": 1.008, "highest_filled_state_shares": {"O": 0.86, "Si": 0.01, "Hf": 0.02, "Ce": 0.11, "Ac": 0.01}, "lowest_empty_state_shares": {"O": 0.03, "Si": 0.0, "Hf": 0.0, "Ce": 0.96, "Ac": 0.0}, "threshold_shift_V": -0.892, "largest_force_left_eV_per_angstrom": 0.113, "dopants": {"Ac": {"effective_coordination_number": 5.23, "oxygen_bond_angstrom": 2.537, "share_of_its_oxygens_on_Si": 0.45, "share_of_its_oxygens_on_Hf": 0.55}, "Ce": {"effective_coordination_number": 5.31, "oxygen_bond_angstrom": 2.221, "share_of_its_oxygens_on_Si": 0.14, "share_of_its_oxygens_on_Hf": 0.79}}, "Si_O_Si_bridges": 42, "oxygens_on_one_Si": 12, "O_O_bonds": 0}, "structure_from_the_learned_potentials": {"cell_angstrom": [10.5, 10.5, 30.0], "elements": "O Si Si Si O O O Si O O O O O O O Si O O Si Si O O Si O O Si O O Si O Si O Si O Si O O O Si O O O O O Si Si O O O Si O O O O Si O O Si O O O O O Si O Si O Si Si Si O O O O O Hf O Hf O O Hf Hf Hf Hf Hf O O O Hf O O O O Hf O Hf O O O O O O O O O O O O O Hf O Hf Hf O Hf Hf O O O O Hf Hf O O O Hf O O Hf O Hf Hf Hf O O O Hf O O O O Hf O O O O O Ce O O O O Ce O Ce Ce Ce O O Ac O O Ac O O O Ce", "tags": "11101010011010101100010010001110100001111110111101101010100001010011101011112111111121212122222122121222122212212221111121112221112222112212212111111111111111111111111", "positions_angstrom": [[0.463, 3.873, 15.082], [6.136, 10.13, 10.191], [3.043, 6.432, 10.739], [6.634, 8.382, 7.638], [5.35, 2.179, 13.269], [3.826, 2.789, 8.953], [7.216, 0.781, 10.457], [9.465, 2.589, 8.406], [0.504, 2.255, 7.942], [10.122, 7.809, 11.06], [3.808, 7.737, 11.321], [0.215, 10.23, 7.899], [5.934, 9.252, 11.534], [9.564, 5.928, 6.218], [4.684, 0.372, 9.859], [0.152, 10.073, 6.264], [6.883, 5.475, 18.921], [6.032, 4.143, 11.63], [8.408, 1.641, 5.969], [4.251, 2.934, 7.413], [5.741, 6.997, 7.64], [6.954, 10.116, 15.264], [5.97, 5.375, 7.561], [7.142, 5.053, 6.497], [8.566, 10.403, 17.417], [5.689, 0.572, 6.231], [8.088, 7.968, 7.095], [10.138, 7.206, 8.529], [6.549, 3.238, 12.914], [6.855, 4.017, 14.297], [5.751, 5.206, 10.448], [8.391, 1.663, 7.604], [3.542, 1.536, 10.004], [6.766, 9.087, 9.08], [2.854, 0.858, 6.277], [1.548, 0.157, 5.605], [4.211, 0.313, 5.561], [1.861, 0.979, 10.032], [0.28, 6.842, 9.935], [1.064, 0.274, 17.29], [4.149, 5.414, 10.132], [0.914, 8.585, 13.09], [0.733, 3.565, 12.488], [4.683, 4.481, 7.114], [10.084, 7.656, 12.725], [7.195, 0.427, 16.606], [5.295, 7.44, 13.39], [9.246, 2.373, 9.983], [3.076, 2.492, 6.352], [3.778, 1.866, 13.129], [1.902, 7.0, 9.739], [6.43, 4.784, 8.997], [0.114, 5.316, 10.528], [9.149, 4.119, 8.009], [5.376, 7.767, 11.84], [2.651, 0.53, 7.887], [2.29, 5.666, 11.962], [9.586, 7.378, 6.995], [9.504, 0.503, 5.57], [8.792, 3.213, 5.57], [6.974, 1.133, 5.38], [3.451, 2.082, 11.527], [6.045, 9.573, 6.725], [1.131, 2.962, 13.976], [5.433, 1.809, 7.268], [8.686, 4.574, 6.515], [7.874, 2.467, 12.338], [8.478, 1.522, 11.161], [0.747, 5.098, 12.026], [1.196, 0.878, 8.521], [7.697, 2.007, 16.643], [10.424, 8.464, 6.098], [10.028, 2.987, 18.696], [5.018, 7.871, 20.901], [8.531, 4.739, 16.794], [0.031, 4.306, 17.006], [10.288, 1.259, 22.804], [3.353, 3.999, 20.498], [8.58, 8.262, 20.784], [0.176, 8.212, 18.714], [5.167, 1.326, 19.317], [1.632, 6.51, 19.042], [10.48, 9.243, 20.547], [8.461, 1.61, 18.862], [6.788, 5.038, 24.193], [1.524, 7.827, 20.909], [5.039, 8.99, 24.557], [8.558, 5.257, 20.758], [5.039, 7.622, 23.087], [5.037, 5.14, 20.624], [3.284, 3.787, 22.607], [6.788, 6.505, 22.798], [10.291, 3.787, 22.61], [10.287, 5.036, 24.196], [3.286, 1.258, 22.802], [6.832, 4.091, 20.506], [5.035, 3.74, 24.558], [1.54, 8.986, 24.559], [8.557, 2.668, 20.861], [10.287, 6.506, 22.803], [4.944, 10.373, 20.733], [1.54, 3.739, 24.57], [1.537, 0.929, 24.62], [8.538, 0.933, 24.618], [7.144, 0.455, 19.837], [8.534, 6.184, 24.617], [6.795, 3.785, 22.61], [5.039, 0.931, 24.612], [3.591, 2.668, 19.001], [5.038, 2.372, 23.086], [6.795, 9.035, 22.604], [10.193, 4.115, 20.518], [1.537, 7.621, 23.084], [1.537, 6.183, 24.617], [8.538, 7.623, 23.085], [10.388, 9.156, 16.948], [5.799, 0.399, 17.486], [5.425, 5.383, 16.77], [4.293, 8.378, 15.778], [1.671, 10.378, 20.669], [10.288, 10.283, 24.19], [3.294, 9.225, 20.405], [5.12, 2.62, 21.007], [3.17, 7.898, 18.837], [3.29, 6.507, 22.802], [6.79, 10.286, 24.189], [10.29, 9.035, 22.603], [6.699, 2.849, 18.87], [6.658, 9.17, 20.52], [1.415, 5.777, 17.073], [1.537, 2.374, 23.093], [8.54, 2.376, 23.091], [3.287, 10.282, 24.189], [8.543, 3.741, 24.568], [1.494, 2.678, 20.905], [1.576, 5.152, 20.578], [3.287, 5.035, 24.194], [6.792, 1.257, 22.799], [10.284, 5.484, 18.878], [5.04, 6.183, 24.62], [8.541, 8.989, 24.56], [6.738, 3.828, 16.312], [3.287, 9.034, 22.602], [8.897, 7.741, 16.731], [0.67, 1.409, 13.982], [9.605, 0.497, 11.698], [1.668, 3.007, 17.236], [3.386, 4.227, 16.588], [6.669, 8.136, 18.764], [1.432, 8.643, 15.824], [3.176, 5.582, 14.842], [9.919, 0.416, 19.645], [1.509, 1.477, 19.009], [6.236, 6.672, 10.97], [1.069, 0.12, 12.39], [8.537, 6.769, 18.701], [2.916, 7.469, 14.51], [3.288, 5.257, 18.746], [2.81, 2.903, 14.004], [3.442, 0.008, 16.279], [8.748, 8.038, 13.462], [4.889, 2.81, 16.275], [7.001, 7.812, 15.058], [3.285, 0.385, 13.56], [10.487, 6.092, 13.053], [3.45, 0.124, 18.747], [5.046, 6.591, 18.839]]}, "structure_after_r2SCAN": {"cell_angstrom": [10.5, 10.5, 30.0], "elements": "O Si Si Si O O O Si O O O O O O O Si O O Si Si O O Si O O Si O O Si O Si O Si O Si O O O Si O O O O O Si Si O O O Si O O O O Si O O Si O O O O O Si O Si O Si Si Si O O O O O Hf O Hf O O Hf Hf Hf Hf Hf O O O Hf O O O O Hf O Hf O O O O O O O O O O O O O Hf O Hf Hf O Hf Hf O O O O Hf Hf O O O Hf O O Hf O Hf Hf Hf O O O Hf O O O O Hf O O O O O Ce O O O O Ce O Ce Ce Ce O O Ac O O Ac O O O Ce", "tags": "11101010011010101100010010001110100001111110111101101010100001010011101011112111111121212122222122121222122212212221111121112221112222112212212111111111111111111111111", "positions_angstrom": [[0.721, 4.078, 14.89], [6.185, 10.149, 10.184], [3.107, 6.432, 10.741], [6.634, 8.382, 7.638], [5.503, 2.271, 13.279], [3.826, 2.789, 8.953], [7.329, 0.738, 10.455], [9.465, 2.589, 8.406], [0.504, 2.255, 7.942], [10.294, 7.794, 10.97], [3.867, 7.736, 11.323], [0.215, 10.23, 7.899], [5.95, 9.299, 11.524], [9.564, 5.928, 6.218], [4.741, 0.388, 9.816], [0.152, 10.073, 6.264], [7.503, 5.974, 18.676], [6.211, 4.148, 11.598], [8.408, 1.641, 5.969], [4.251, 2.934, 7.413], [5.741, 6.997, 7.64], [7.352, 10.291, 15.137], [5.97, 5.375, 7.561], [7.142, 5.053, 6.497], [9.198, 10.718, 17.146], [5.689, 0.572, 6.231], [8.088, 7.968, 7.095], [10.138, 7.206, 8.529], [6.75, 3.279, 12.885], [7.205, 4.129, 14.172], [5.818, 5.22, 10.468], [8.391, 1.663, 7.604], [3.578, 1.531, 9.975], [6.766, 9.087, 9.08], [2.854, 0.858, 6.277], [1.548, 0.157, 5.605], [4.211, 0.313, 5.561], [1.905, 0.983, 10.035], [0.399, 6.796, 9.854], [1.746, 0.644, 17.033], [4.205, 5.374, 10.202], [0.862, 8.53, 13.116], [0.876, 3.528, 12.369], [4.683, 4.481, 7.114], [10.085, 7.6, 12.595], [7.781, 0.676, 16.379], [5.41, 7.56, 13.405], [9.313, 2.338, 9.979], [3.076, 2.492, 6.352], [3.946, 1.943, 13.017], [2.019, 6.946, 9.644], [6.43, 4.784, 8.997], [0.205, 5.267, 10.418], [9.149, 4.119, 8.009], [5.438, 7.805, 11.844], [2.651, 0.53, 7.887], [2.282, 5.737, 11.957], [9.586, 7.378, 6.995], [9.504, 0.503, 5.57], [8.792, 3.213, 5.57], [6.974, 1.133, 5.38], [3.613, 2.179, 11.445], [6.045, 9.573, 6.725], [1.327, 3.032, 13.879], [5.433, 1.809, 7.268], [8.686, 4.574, 6.515], [8.016, 2.41, 12.334], [8.599, 1.46, 11.165], [0.78, 5.072, 11.941], [1.196, 0.878, 8.521], [8.309, 2.255, 16.358], [10.424, 8.464, 6.098], [10.615, 3.449, 18.409], [5.669, 8.355, 20.594], [9.097, 5.144, 16.587], [0.609, 4.789, 16.746], [10.946, 1.734, 22.5], [3.968, 4.502, 20.212], [9.224, 8.731, 20.484], [0.798, 8.671, 18.438], [5.794, 1.81, 19.016], [2.258, 7.013, 18.797], [11.123, 9.718, 20.258], [9.096, 2.04, 18.558], [7.446, 5.513, 23.889], [2.162, 8.293, 20.609], [5.697, 9.465, 24.253], [9.217, 5.723, 20.453], [5.697, 8.097, 22.783], [5.656, 5.623, 20.321], [3.941, 4.263, 22.303], [7.446, 6.981, 22.494], [10.949, 4.262, 22.306], [10.945, 5.512, 23.892], [3.944, 1.734, 22.498], [7.469, 4.57, 20.202], [5.693, 4.216, 24.254], [2.198, 9.462, 24.255], [9.191, 3.14, 20.557], [10.945, 6.982, 22.498], [5.608, 10.859, 20.445], [2.198, 4.215, 24.266], [2.195, 1.405, 24.315], [9.196, 1.408, 24.314], [7.812, 0.953, 19.607], [9.192, 6.66, 24.312], [7.453, 4.261, 22.306], [5.697, 1.406, 24.307], [4.213, 3.181, 18.707], [5.696, 2.847, 22.782], [7.453, 9.51, 22.3], [10.844, 4.569, 20.22], [2.195, 8.097, 22.78], [2.194, 6.658, 24.313], [9.196, 8.099, 22.781], [10.946, 9.6, 16.686], [6.461, 0.704, 17.358], [6.081, 5.692, 16.544], [4.724, 8.311, 15.902], [2.299, 10.847, 20.4], [10.946, 10.759, 23.886], [3.946, 9.729, 20.138], [5.795, 3.106, 20.69], [3.786, 8.412, 18.574], [3.947, 6.982, 22.498], [7.448, 10.762, 23.885], [10.948, 9.511, 22.299], [7.352, 3.345, 18.504], [7.307, 9.644, 20.214], [2.024, 6.335, 16.626], [2.195, 2.85, 22.789], [9.198, 2.851, 22.787], [3.945, 10.758, 23.885], [9.201, 4.216, 24.264], [2.134, 3.169, 20.598], [2.213, 5.662, 20.342], [3.945, 5.511, 23.89], [7.449, 1.733, 22.495], [10.983, 5.941, 18.582], [5.697, 6.659, 24.316], [9.199, 9.465, 24.256], [7.358, 4.094, 16.203], [3.945, 9.51, 22.298], [9.547, 8.092, 16.486], [0.797, 1.492, 13.988], [9.778, 0.473, 11.696], [2.199, 3.499, 17.014], [4.067, 4.443, 16.474], [7.307, 8.589, 18.454], [1.952, 9.105, 15.467], [3.781, 5.542, 14.627], [10.564, 0.867, 19.317], [2.136, 1.922, 18.704], [6.281, 6.7, 10.967], [1.185, 0.038, 12.556], [9.176, 7.227, 18.454], [3.156, 7.405, 14.699], [3.859, 5.757, 18.457], [2.982, 2.939, 13.912], [4.164, 0.104, 16.105], [8.699, 8.017, 13.189], [5.542, 3.021, 16.26], [7.23, 7.872, 15.024], [3.455, 0.443, 13.405], [10.412, 6.021, 12.925], [4.081, 0.634, 18.515], [5.653, 7.076, 18.532]]}, "run_times": ["melt and quench of 2 cells with the learned potential PET-MAD, 64 runs (167 atoms): 2,176 to 5,663 s each on 4 vCPUs (AMD EPYC, Intel Xeon).", "r²SCAN relaxation, 126 runs (167 atoms): 623 to 8,731 s each on 16 vCPUs (AMD EPYC, Intel Xeon).", "HSE06 single point, 4 runs (167 atoms): 1,169 to 1,828 s each on 16 vCPUs (AMD EPYC, Intel Xeon).", "r²SCAN relaxation, with no result as it passed its time limit: 21,604 s on 16 vCPUs (Intel Xeon)."]}